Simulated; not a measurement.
{"formula": "LaRuGa4", "space_group": "Cmcm", "property": "Mössbauer parameters", "of": {"nucleus": "99Ru"}, "method": {"name": "r²SCAN", "program": "dft", "known_error": "In our tests its isomer shifts missed 11 measured ones by 0.06 mm/s on average, of a range of 1.9."}, "notes": ["The parameters are for atoms at rest. Velocities are for the γ ray of 89.4 keV. The coupling is eQVzz, for the excited level's tabulated quadrupole moment Q of +231 mb (Stone, IAEA, INDC(NDS)-0833, 2021).", "The isomer shift is against Ru metal, from the density at the nucleus by a straight line that is fitted to the measured shifts of 11 sites. Four of those are complex ions, which we calculated in salts of our own choice. We haven't compared this nucleus's calculated couplings with measured ones."], "structure": {"cell": {"a": 4.242, "b": 16.325, "c": 6.632}, "sites": [["La", "4c", 0, 0.3851, 0.25], ["Ru", "4c", 0, 0.7244, 0.25], ["Ga", "4a", 0, 0, 0], ["Ga", "4c", 0, 0.5743, 0.25], ["Ga", "8f", 0, 0.1859, 0.0546]], "relaxed_in": "r²SCAN", "starting_structure": "a calculated one from the Alexandria database"}, "values": {"sites": {"Ru": {"isomer_shift_mm_per_s": -0.33, "quadrupole_coupling_mm_per_s": -0.37, "Vzz_1e21_V_per_m2": -4.83, "asymmetry": 0.48, "Vzz_axis": "along b (towards a neighbouring Ga)"}}}, "ground_state": {"method": "r²SCAN", "program": "dft", "energy_above_hull_meV_per_atom": 105, "magnetic_order": "none"}, "notes_on_the_results": {"notes": ["By Löwdin's projections, Ru's d orbitals hold 7.57 electrons, and dxy + dx²−y² − (dxz + dyz)/2 − dz² is +0.04, with z along the axis of Vzz. These counts move charge from anions to cations, so they compare only between sites with like neighbours, and to about 0.03 electron. A positive imbalance makes Vzz more positive, but uneven p orbitals, which aren't counted, often outweigh it.", "The remaining notes are on the crystal's structure and ground state.", "Another structure of this formula, one from Alexandria in space group Pmma, lies 56 meV per atom below the crystal."]}, "run_times": {"this_property": ["r²SCAN single point with electric field gradients (12 atoms, 864 k-points): 24 s on 16 vCPUs (Intel Xeon).", "r²SCAN single point with electric field gradients (12 atoms, 360 k-points): 64 s on 4 vCPUs (Intel Xeon).", "r²SCAN single point (12 atoms, 360 k-points): 87 s on 4 vCPUs (Intel Xeon).", "Together these used 16 vCPU-minutes."]}}